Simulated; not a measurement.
{"material": "Pm-3n Mo₃Ge(110) on Pm-3m YPd₃(110)", "family": "joints between two conductors", "design": {"substrate": "YPd3", "film": "Mo3Ge", "fit": 1}, "method": "One abrupt interface between two stoichiometric slabs in vacuum, at 0 K, with the film strained to the substrate. Indices are on the axes of each space group's standard setting. Each crystal was relaxed beforehand in r²SCAN+rVV10 in VASP. The learned potential PET-MAD ranked its faces and endings, and with D3 chose the arrangement, and but for magnetic metals and some other magnets set the film's thinning and inner displacements and each slab's far face, which DFT holds as they are. r²SCAN+rVV10 in our DFT code (PAW, 480 eV, dipole correction) relaxed up to 6 Å on each side of the interface, and the same atoms of each slab alone, for up to three pairs of endings. The values are those of the pair with the highest work of separation less the cost of its two cuts, which is the potential's less what the bare slabs gain in DFT.", "check_against_measurements": {"summary": "The works were compared with published values for 30 pairs. The 6 pairs of solid elements, whose values rest on estimated surface energies, were 0.27 J/m² off (root mean square), but the 24 of a metal on a carbide, nitride or boride, mostly measured as liquid drops and then raised by 28% (the median by which the solid metals' calculated surface energies exceed their liquids' measured surface tensions), were 1.3 J/m² too high on average, and their differences hardly beat predicting none (1.15 against 1.26 J/m²). The work functions of 41 faces, nearly all of elements, were 0.31 eV off, and 0.11 eV too low on average. Works between other compounds, and the distance, are unchecked. About a fifth of the library was added after this comparison: most of its magnets, ordered alloys and semimetals, every crystal of over 24 atoms, and those with Pr, Nd or a noble gas.", "properties": {"work of separation": {"bar": "missed, with an error in a change of 1.18 J/m², against a bar of 0.45 and 1.44 for predicting no change", "least_change_taken_as_resolved": "1.45 J/m²"}, "contact potential": {"bar": "missed, with an error in a change of 0.41 eV, against a bar of 0.30 and 0.82 for predicting no change", "least_change_taken_as_resolved": "0.45 eV"}}}, "warnings": ["Nothing tests how far the two crystals would react in time, or whether this interface could be grown. Other faces, endings or oxygen contents can give very different values."], "substrate": {"formula": "YPd3", "space_group": "Pm-3m", "lattice_lengths_A": [4.083, 4.083, 4.083], "face": "(110)", "cells_in_the_ending": 1, "outer_planes_before_relaxing": "Pd₂, YPd at 1.4 Å, Pd₂ at 2.9 Å", "on_the_relaxed_bare_face": "each element's outermost atom lies at a depth of 0.0 Å for Pd and 1.2 Å for Y", "bare_work_function_eV": 4.48}, "film": {"formula": "Mo3Ge", "space_group": "Pm-3n", "lattice_lengths_A": [4.932, 4.932, 4.932], "face": "(110)", "cells_in_the_ending": 1, "outer_planes_before_relaxing": "Mo₂, Mo₂ at 0.9 Å, Mo₂ at 1.7 Å, Ge₂ at 2.6 Å", "on_the_relaxed_bare_face": "each element's outermost atom lies at a depth of 0.0 Å for Mo and 2.5 Å for Ge", "note": "The lattice lengths are the unstrained crystal's, and the bare levels the strained film's.", "bare_work_function_eV": 3.91}, "fit": "2 cells of Mo₃Ge(110) on 3 of YPd₃(110), with [1-10] along [1-11], in 70.7 Å² and 112 atoms; the film is strained by +1.4% and +1.4% in the plane and −0.9% along its normal", "values": {"work_of_separation_J_per_m2": 4.45, "shortest_distance_across_A": 2.56, "contact_potential_eV": -0.57}, "standard_errors": {}, "definitions": {"work_of_separation_J_per_m2": "The energy to part the interface into two relaxed slabs, with the film still strained.", "shortest_distance_across_A": "The shortest distance between an atom of the substrate and one of the film.", "contact_potential_eV": "The film's work function less the substrate's, on the bare faces that join."}, "search": ["the learned potential PET-MAD, with D3's dispersion, relaxed 80 placings of 9 pairs of endings, and has a work of separation of 4.55 J/m² for this one", "YPd₃ ends, before relaxing and in one cell of its face, in Pd₂, YPd at 1.4 Å, Pd₂ at 2.9 Å", "Mo₃Ge ends, before relaxing and in one cell of its face, in Mo₂, Mo₂ at 0.9 Å, Mo₂ at 1.7 Å, Ge₂ at 2.6 Å"], "other_endings": ["in the same DFT with YPd₃ ending in Pd, YPd at 1.4 Å, Pd₂ at 2.9 Å (the cut goes through a plane of Pd₂, and leaves it partly filled, with Pd), which ranks 0.58 J/m² behind: contact potential −0.09 eV and work of separation 3.94 J/m², with a bare work function of 4.00 eV for YPd₃ and Mo–Pd nearest across (its joined cell's furthest atom, of Pd, moved 2.38 Å; less sure, for a rearranged joined cell and a rearranged bare slab)", "in the same DFT with YPd₃ ending in YPd, Pd₂ at 1.4 Å, YPd at 2.9 Å, which ranks 0.71 J/m² behind: contact potential +0.60 eV and work of separation 3.73 J/m², with a bare work function of 3.31 eV for YPd₃ and Mo–Pd nearest across (its joined cell's furthest atom, of Mo, moved 0.49 Å)"], "bonding": "shortest distance across 2.56 Å (Mo–Pd, the film's atom first); contacts within 1.17 times their covalent radii and 0.7 Å of both atoms' shortest: Mo–Pd 42.4 per nm² at 2.56–3.32 Å, Mo–Y 4.2 per nm² at 3.06–3.58 Å", "structure": {"cell_A": [[4.083, 5.774, 0.0], [-8.166, 5.774, 0.0], [0.0, 0.0, 38.4]], "symbols": "Y Pd Pd Pd Y Pd Pd Pd Y Pd Pd Pd Y Pd Pd Pd Y Pd Pd Pd Y Pd Pd Pd Y Pd Pd Pd Y Pd Pd Pd Y Pd Pd Pd Y Pd Pd Pd Y Pd Pd Pd Y Pd Pd Pd Ge Ge Mo Mo Mo Mo Mo Mo Ge Ge Mo Mo Mo Mo Mo Mo Ge Ge Mo Mo Mo Mo Mo Mo Ge Ge Mo Mo Mo Mo Mo Mo Ge Ge Mo Mo Mo Mo Mo Mo Ge Ge Mo Mo Mo Mo Mo Mo Ge Ge Mo Mo Mo Mo Mo Mo Ge Ge Mo Mo Mo Mo Mo Mo", "substrate_atoms": 48, "positions_from_the_learned_potential_A": [[-4.08, 5.78, 7.17], [-4.08, 8.66, 7.23], [-2.04, 7.2, 8.49], [-6.12, 4.35, 8.49], [-4.08, 8.66, 10.01], [-4.08, 5.78, 9.95], [-6.12, 4.33, 11.43], [-2.04, 7.22, 11.43], [-4.09, 5.78, 12.9], [-4.08, 8.66, 12.84], [-2.02, 7.18, 14.31], [-6.14, 4.37, 14.32], [-4.05, 8.66, 15.6], [-4.13, 5.8, 15.82], [-6.1, 4.41, 17.31], [-1.97, 7.08, 17.21], [0.0, 0.01, 7.17], [0.0, 2.89, 7.23], [-6.12, 7.2, 8.49], [2.04, 4.35, 8.49], [-0.0, 2.89, 10.01], [0.0, 0.0, 9.95], [2.04, 4.33, 11.43], [-6.12, 7.22, 11.43], [4.07, 5.78, 12.86], [-0.0, 2.89, 12.89], [-6.17, 7.22, 14.28], [2.03, 4.32, 14.33], [-0.04, 2.88, 15.84], [4.03, 5.75, 15.83], [2.12, 4.21, 17.27], [-6.13, 7.17, 17.07], [0.0, 5.78, 7.17], [-4.08, 2.89, 7.23], [2.04, 7.2, 8.49], [-2.04, 4.35, 8.49], [-4.08, 2.89, 10.01], [0.0, 5.78, 9.95], [-2.04, 4.33, 11.43], [2.04, 7.22, 11.43], [0.02, 5.76, 12.86], [-4.08, 2.89, 12.84], [2.06, 7.2, 14.34], [-2.01, 4.33, 14.28], [-0.02, 8.67, 15.59], [0.09, 5.77, 15.83], [-2.16, 4.42, 17.06], [-2.06, 1.46, 17.33], [2.14, 3.24, 31.22], [-1.9, 1.85, 31.23], [-0.31, 4.1, 30.49], [0.56, 1.0, 30.49], [2.16, 5.43, 29.6], [0.12, 6.88, 29.6], [-1.37, 2.61, 28.77], [1.61, 2.49, 28.77], [0.12, 0.38, 27.91], [0.12, 4.72, 27.91], [1.65, 6.87, 27.07], [2.68, 4.0, 27.07], [0.12, 2.55, 26.2], [-1.92, 3.99, 26.2], [0.63, 5.44, 25.34], [3.69, 5.43, 25.34], [2.16, 3.27, 24.47], [-1.92, 1.83, 24.47], [-0.41, 3.98, 23.62], [0.65, 1.12, 23.62], [2.15, 5.43, 22.75], [0.12, 6.87, 22.75], [-1.42, 2.53, 21.89], [1.66, 2.58, 21.88], [0.07, 0.38, 21.09], [0.16, 4.73, 21.06], [1.61, 6.82, 20.08], [2.7, 4.09, 20.06], [0.17, 2.55, 19.34], [-1.92, 3.94, 19.57], [0.11, 5.46, 18.49], [4.01, 5.73, 18.49], [-1.94, 6.12, 31.22], [-5.98, 4.74, 31.23], [-4.4, 6.98, 30.49], [-3.52, 3.89, 30.49], [-1.92, 8.32, 29.6], [-3.96, 9.77, 29.6], [-5.45, 5.5, 28.77], [-2.48, 5.37, 28.77], [-3.96, 3.27, 27.91], [-3.96, 7.6, 27.91], [-2.44, 9.76, 27.07], [-1.4, 6.89, 27.07], [-3.96, 5.44, 26.2], [-6.01, 6.88, 26.2], [-3.45, 8.32, 25.34], [-0.39, 8.32, 25.34], [-1.92, 6.16, 24.47], [-6.0, 4.71, 24.47], [-4.49, 6.86, 23.63], [-3.43, 4.01, 23.63], [-1.93, 8.32, 22.76], [-3.97, 9.77, 22.75], [-5.5, 5.41, 21.9], [-2.42, 5.45, 21.89], [-4.0, 3.26, 21.13], [-3.92, 7.61, 21.12], [-2.46, 9.73, 20.11], [-1.4, 6.95, 20.09], [-3.94, 5.43, 19.37], [-5.97, 6.85, 19.61], [-3.87, 8.3, 18.62], [-0.18, 8.58, 18.62]], "relaxed_positions_A": [[-4.08, 5.78, 7.17], [-4.08, 8.66, 7.23], [-2.04, 7.2, 8.49], [-6.12, 4.35, 8.49], [-4.08, 8.66, 10.01], [-4.08, 5.78, 9.95], [-6.12, 4.33, 11.43], [-2.04, 7.22, 11.43], [-4.09, 5.79, 12.87], [-4.08, 8.67, 12.85], [-2.02, 7.19, 14.31], [-6.14, 4.39, 14.32], [-4.05, 8.69, 15.59], [-4.15, 5.85, 15.83], [-6.06, 4.43, 17.35], [-1.92, 7.13, 17.16], [0.0, 0.01, 7.17], [0.0, 2.89, 7.23], [-6.12, 7.2, 8.49], [2.04, 4.35, 8.49], [-0.0, 2.89, 10.01], [0.0, 0.0, 9.95], [2.04, 4.33, 11.43], [-6.12, 7.22, 11.43], [4.07, 5.78, 12.83], [-0.01, 2.89, 12.89], [-6.17, 7.23, 14.29], [2.02, 4.34, 14.33], [-0.06, 2.9, 15.82], [4.03, 5.76, 15.83], [2.11, 4.23, 17.29], [-6.19, 7.2, 17.08], [0.0, 5.78, 7.17], [-4.08, 2.89, 7.23], [2.04, 7.2, 8.49], [-2.04, 4.35, 8.49], [-4.08, 2.89, 10.01], [0.0, 5.78, 9.95], [-2.04, 4.33, 11.43], [2.04, 7.22, 11.43], [0.01, 5.77, 12.82], [-4.08, 2.89, 12.84], [2.06, 7.2, 14.33], [-2.02, 4.35, 14.28], [-0.0, 8.7, 15.58], [0.1, 5.77, 15.81], [-2.2, 4.48, 17.08], [-2.03, 1.41, 17.35], [2.18, 3.18, 31.26], [-1.86, 1.8, 31.27], [-0.27, 4.04, 30.53], [0.6, 0.95, 30.53], [2.21, 5.38, 29.64], [0.16, 6.82, 29.64], [-1.33, 2.56, 28.81], [1.65, 2.43, 28.81], [0.16, 0.33, 27.95], [0.16, 4.66, 27.95], [1.69, 6.82, 27.11], [2.72, 3.95, 27.11], [0.16, 2.5, 26.24], [-1.88, 3.94, 26.24], [0.67, 5.38, 25.38], [3.73, 5.38, 25.38], [2.2, 3.22, 24.51], [-1.88, 1.77, 24.51], [-0.35, 3.93, 23.64], [0.67, 1.07, 23.65], [2.19, 5.38, 22.79], [0.16, 6.82, 22.8], [-1.37, 2.44, 21.92], [1.71, 2.55, 21.89], [0.12, 0.32, 21.11], [0.19, 4.68, 21.05], [1.66, 6.77, 20.08], [2.76, 4.03, 20.06], [0.2, 2.48, 19.37], [-1.86, 3.86, 19.56], [0.05, 5.47, 18.45], [4.04, 5.68, 18.48], [-1.9, 6.07, 31.26], [-5.94, 4.69, 31.27], [-4.36, 6.93, 30.53], [-3.48, 3.84, 30.53], [-1.88, 8.27, 29.64], [-3.92, 9.71, 29.64], [-5.41, 5.45, 28.81], [-2.44, 5.32, 28.81], [-3.92, 3.22, 27.95], [-3.92, 7.55, 27.95], [-2.4, 9.7, 27.11], [-1.36, 6.83, 27.11], [-3.92, 5.38, 26.24], [-5.96, 6.83, 26.24], [-3.41, 8.27, 25.38], [-0.35, 8.27, 25.38], [-1.88, 6.1, 24.51], [-5.96, 4.66, 24.51], [-4.45, 6.81, 23.67], [-3.4, 3.96, 23.67], [-1.89, 8.27, 22.81], [-3.92, 9.72, 22.8], [-5.47, 5.34, 21.94], [-2.37, 5.41, 21.91], [-3.93, 3.21, 21.17], [-3.91, 7.56, 21.14], [-2.44, 9.66, 20.11], [-1.35, 6.93, 20.11], [-3.91, 5.35, 19.45], [-5.93, 6.77, 19.59], [-3.84, 8.23, 18.62], [-0.15, 8.54, 18.64]], "largest_force_eV_per_A": 0.04}, "run_times": ["structure search with the learned potential PET-MAD and D3 (112 atoms): 234 s on 16 vCPUs (AMD EPYC).", "r²SCAN+rVV10 relaxation of a slab in our DFT code, 7 runs (48 to 112 atoms): 35 to 456 s each on 16 vCPUs (AMD EPYC, Intel Xeon).", "r²SCAN+rVV10 single point of a slab in our DFT code, 3 runs (112 atoms): 191 to 202 s each on 60 vCPUs (AMD EPYC, Intel Xeon).", "r²SCAN+rVV10 single point of a slab in our DFT code, 4 runs (48 to 64 atoms): 70 to 169 s each on 16 vCPUs (Intel Xeon)."]}